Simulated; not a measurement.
{"formula": "GdAs", "space_group": "Fm-3m", "property": "relaxed structure and ground state", "method": {"name": "vdW-DF3-opt2", "program": "VASP 6.6.1", "in_general": "The crystal is relaxed with density functional theory in VASP, a plane-wave PAW code, using vdW-DF3-opt2, a nonlocal van der Waals functional, with spin. DFT starts from a learned potential's guess (PET-MAD or PET-OMat) where that lies near the starting structure, and from the starting structure too where the guess goes far. A few collinear magnetic orders are tried wherever a moment survives, and the relaxation keeps the starting symmetry unless such an order lowers it. All this is at 0 K, for perfectly ordered crystals, without zero-point energy, spin–orbit coupling or a Hubbard U. VASP gives the energies, forces and stresses, and our own optimiser moves the atoms and the cell, with the stress corrected for the finite cutoff."}, "caution": "Some of these results are doubtful; see the notes after them.", "structure": {"cell": {"a": 5.85}, "sites": [["Gd", "4a", 0, 0, 0], ["As", "4b", 0.5, 0.5, 0.5]], "relaxed_in": "vdW-DF3-opt2", "starting_structure": "a measured one from the Crystallography Open Database", "before_relaxation": {"space_group": "Fm-3m", "cell": {"a": 5.854}, "sites": [["Gd", "4a", 0, 0, 0], ["As", "4b", 0.5, 0.5, 0.5]]}}, "values": {"volume_Å3_per_atom": 25.03, "density_g_per_cm3": 7.7, "formation_energy_eV_per_atom": -1.583, "band_gap_eV": 0.0, "magnetic_order": "ferromagnetic", "net_spin_moment_μB_per_formula_unit": 6.99, "largest_atomic_spin_moment_μB": 6.94}, "measured": ["Measured at an unlisted temperature: a = 5.854 Å (Wyckoff, Crystal Structures, volume 1, 1963; COD 9008637). The relaxed volume is 0.2% smaller."], "notes_on_the_results": {"notes": ["Relaxed GdAs: space group Fm-3m, 2 atoms in the primitive cell, 25.03 Å³ per atom, 7.70 g/cm³", "Neighbours: Gd has 6 As at 2.93 Å [GdAs₆ octahedron]. As has 6 Gd at 2.93 Å.", "Formation energy: −1.583 eV per atom, from hcp Gd (space group P6_3/mmc, antiferromagnetic in vdW-DF3-opt2, unlike the real metal) and grey As (space group R-3m).", "Magnetism: undecided, since the lowest states are too close to rank with confidence. One has opposed spins and no net moment, and the results here are for another, which is ferromagnetic, with a net moment of 6.99 μB per formula unit (μ₀M = 1.627 T). The moments within atomic spheres, whose radii are about 0.4 of each atom's shortest bond and so grow with it, are Gd 6.94, As −0.05 μB.", "This is the lowest state found from five collinear starts. On the structure relaxed from parallel spins, rougher runs with fewer k-points give the states these energies in meV per Gd, by the share of Gd–Gd pairs that are opposed: half at 4.14 Å and all at 5.85 Å, 0.0; parallel, 0; 1/4 at 4.14 Å and half at 5.85 Å, +0.2; 2/3 at 4.14 Å and none at 5.85 Å, +0.7. With each relaxed and with the full k-points, the best other state lies 0.4 meV per Gd higher. The list leaves out further states, from +2.2 up.", "Band gap (vdW-DF3-opt2): none, so it is a metal. Its electrons could fill whole bands, but these overlap the next by at least 1.16 eV. The density of states at the Fermi level, averaged over about 0.1 eV, is 0.09 per eV per atom. Its spin polarisation is 41%, in favour of the majority spin. It isn't a half-metal: the minority spin has a gap of 0.16 eV, but the Fermi level lies 0.15 eV above it."]}, "run_times": {"this_calculation": ["VASP, vdW-DF3-opt2 single point, 7 runs (spin-polarised, light settings): from 22 s (2 atoms, 5×5×5 k-mesh) to 3.7 min (8 atoms, 256 k-points) on 16 vCPUs, summing to 11 min.", "The learned potential PET-OMat, finite-difference Hessian to precondition DFT's relaxation, 3 runs: from 8 s (2 atoms) to 9 s (4 atoms) on 4 vCPUs (AMD EPYC), summing to 26 s.", "VASP, vdW-DF3-opt2 relaxation, 4 runs (spin-polarised): from 1.7 min (2 atoms, 1,024 k-points, 3 steps) to 11 min (4 atoms, 1,372 k-points, 6 steps) on 16 vCPUs, summing to 18 min.", "VASP, vdW-DF3-opt2 single point with band energies (2 atoms, 14×14×14 k-mesh, bands at 133 k-points, spin-polarised): 2.4 min on 16 vCPUs (AMD EPYC).", "Together these used 8.4 vCPU-hours."]}}